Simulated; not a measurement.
{"formula": "La2NiSnO6", "space_group": "P2_1/c", "property": "lattice thermal conductivity", "of": {"temperature_K": 300}, "method": {"name": "the phonons' Boltzmann equation with three-phonon, four-phonon and isotope scattering but none by spins, and wave-like tunnelling between branches, on forces from r²SCAN+U", "program": "The DFT code, phono3py 4.13 and FourPhonon 1.3, with our own scripts for the force constants", "known_error": "In our test of r²SCAN near 300 K on 44 crystals that are bonded in three dimensions, it lay typically 13% above single crystals' measured values and 50% above polycrystals', and one in ten was off by a factor of 2. None of those was a metal or a magnet, or held hydrogen."}, "notes": ["The crystal is taken as perfectly ordered, and any mixing of its elements on one kind of site, as in a solid solution, would usually lower the conductivity, and greatly if their masses differ widely.", "The conductivity is a mean over directions, for the perfect lattice as it is at 0 K, whether or not that survives to this temperature.", "The force constants were fitted to the forces in 36 randomly displaced supercells, with Born charges found by perturbation theory with PBEsol+U, on the crystal as relaxed in that, with a U of 6.2 eV on Ni.", "The strongest bonds set the cubic forces' share, which says little of a loosely held atom.", "The carriers' medians are weighted by the heat that each mode carries, and that of the free path needn't be the product of the other two. These medians follow whichever modes still carry the heat, so more scattering can raise them.", "Branches are counted from the lowest at each wavevector.", "The phonons' mesh has 405 wavevectors, and a listed mode's share of the heat is that of all its equivalent wavevectors together. The modes nearest Γ also stand for the longer waves that the mesh misses, so their shares, and those of the lowest frequencies, depend on the mesh.", "Tunnelling between branches is in the conductivity, and is left out of the shares of the heat and of the medians.", "The heat capacity and the diffusivity too are the vibrations' alone.", "Wavevectors q are in the reciprocal axes of the conventional cell.", "The values leave out spin–orbit coupling.", "The remaining notes are on the crystal's structure and ground state.", "In our tests on oxides of divalent Mn or Ni, the gap in r²SCAN with a U was mostly too narrow, by up to 1.8 eV.", "r²SCAN+U can choose the wrong magnetic order, or give one to a crystal that really has none."], "structure": {"cell": {"a": 5.632, "b": 5.738, "c": 9.773, "beta": 124.9}, "sites": [["La", "4e", 0.238, 0.0449, 0.7493], ["Ni", "2a", 0, 0, 0], ["Sn", "2d", 0.5, 0, 0.5], ["O", "4e", 0.1593, 0.2043, 0.4516], ["O", "4e", 0.2471, 0.7087, 0.4502], ["O", "4e", 0.3439, 0.0269, 0.2516]], "relaxed_in": "r²SCAN+U (U = 2.4 eV on Ni)", "starting_structure": "a calculated one from the Alexandria database"}, "values": {"conductivity_W_per_m_K": 4.5, "conductivity_by_axis_W_per_m_K": {"a": 4.9, "b": 3.9, "c": 4.7}, "isotopically_pure_conductivity_W_per_m_K": 4.5, "conductivity_in_100_nm_grains_W_per_m_K": 2.9, "conductivity_by_axis_within_one_100_nm_grain_W_per_m_K": {"a": 3.1, "b": 2.6, "c": 3.0}, "frequency_below_which_heat_is_carried_in_100_nm_grains_cm-1": {"50%": 62, "90%": 217}, "percent_of_heat_by_the_lowest_three_branches_in_100_nm_grains": 65, "lattice_thermal_diffusivity_mm2_per_s": 1.7, "isochoric_heat_capacity_MJ_per_m3_K": 2.62, "heat_carriers": {"median_free_path_nm": 56, "median_speed_km_per_s": 2.9, "median_lifetime_ps": 17, "percent_of_heat_capacity_that_carries_half_the_heat": 0.38}, "frequency_below_which_heat_is_carried_cm-1": {"50%": 50, "90%": 166}, "percent_of_heat_by_frequency_cm-1": {"0 to 25": 9, "25 to 50": 41, "50 to 75": 24, "75 to 100": 9, "100 to 125": 3, "125 to 150": 2, "150 to 175": 4, "175 to 200": 2, "200 to 225": 1, "225 to 250": 1, "over 250": 5}, "percent_of_heat_by_branch": {"1": 22, "2": 27, "3": 28, "4": 2, "5": 2, "6": 1, "7 to 60": 17}, "modes_that_carry_the_most_heat": [{"branch": 3, "at": "q = (1/9, 0, 0)", "equivalent_wavevectors": 2, "frequency_cm-1": 48, "speed_km_per_s": 5.7, "lifetime_ps": 40, "percent_of_heat": 4.8}, {"branch": 3, "at": "q = (1/9, 0, −1/5)", "equivalent_wavevectors": 2, "frequency_cm-1": 45, "speed_km_per_s": 5.7, "lifetime_ps": 41, "percent_of_heat": 4.7}, {"branch": 3, "at": "q = (1/9, 1/9, 0)", "equivalent_wavevectors": 4, "frequency_cm-1": 60, "speed_km_per_s": 5.4, "lifetime_ps": 18, "percent_of_heat": 3.2}, {"branch": 3, "at": "q = (1/9, 1/9, −1/5)", "equivalent_wavevectors": 4, "frequency_cm-1": 58, "speed_km_per_s": 5.5, "lifetime_ps": 17, "percent_of_heat": 3.0}, {"branch": 2, "at": "q = (0, 1/9, 0)", "equivalent_wavevectors": 2, "frequency_cm-1": 23, "speed_km_per_s": 3.5, "lifetime_ps": 80, "percent_of_heat": 3.0}, {"branch": 3, "at": "q = (0, 1/9, 1/5)", "equivalent_wavevectors": 4, "frequency_cm-1": 61, "speed_km_per_s": 5.3, "lifetime_ps": 16, "percent_of_heat": 2.7}, {"branch": 3, "at": "q = (0, 1/9, 0)", "equivalent_wavevectors": 2, "frequency_cm-1": 35, "speed_km_per_s": 5.1, "lifetime_ps": 31, "percent_of_heat": 2.5}, {"branch": 1, "at": "q = (0, 0, 1/5)", "equivalent_wavevectors": 2, "frequency_cm-1": 26, "speed_km_per_s": 3.1, "lifetime_ps": 65, "percent_of_heat": 2.3}], "heat_capacity_weighted_anharmonic_linewidth_percent_of_frequency": 2.6, "cubic_forces_at_classical_thermal_displacements_percent_of_harmonic": 15, "four_phonon_percent_of_heat_carrying_phonons_scattering": 6, "tunnelling_percent_of_conductivity": 9}, "ground_state": {"method": "r²SCAN+U", "program": "dft", "energy_above_hull_meV_per_atom": 4, "magnetic_order": "antiferromagnetic"}, "notes_on_the_results": {"notes": ["The forces are those of the antiferromagnetic state that was calculated, at 0 K. Its spins then have less symmetry than the crystal, so the fit averages the force constants over their domains, and misses the harmonic forces by 0.2%. Heat that the spins carry is left out, and so is their scattering of phonons. That scattering would lower the lattice's part, above all where the spins are disordered. In our test at 300 K, MnF₂, MnO and MnTe, and NiO and Fe₂O₃ with a U, came out at 0.7 to 1.4 times their measured conductivities, but Cr₂O₃ at 3.4 times.", "The conductivity would be 6% higher without four-phonon scattering, and unchanged in the relaxation-time approximation.", "Our own correction for the longest sound waves, which phono3py's mesh samples poorly, gives 17% of the conductivity.", "The grains' walls are taken to scatter every phonon. The conductivity in grains includes 0.42 W/(m K) of tunnelling, which was calculated again with the walls' scattering added to the modes' widths. The values by axis within one grain include tunnelling.", "Tunnelling isn't calculated again for the mean values without four-phonon scattering and with one isotope of each element, but is held at 0.42 W/(m K).", "By the fitted force constants, the lowest optical mode at Γ is 84 cm⁻¹, with 80% of its kinetic energy on La; and the lowest mode of the waves that double the cell, at q = (0, 0, 1/2), is 62 cm⁻¹, moving the atoms mostly along a, with 59% of its kinetic energy on La, 20% on Sn and 14% on O. A mode can be low because its atoms are heavy, so these shares needn't show which atom is held most loosely.", "A separate calculation of its harmonic spectrum, by frozen waves, found no imaginary mode at its own wavevectors."]}, "run_times": {"this_property": ["Drawing of randomly displaced supercells: 3 s on 4 vCPUs (Intel Xeon).", "r²SCAN+U single point, 40 runs (spin-polarised): from 34 s (120 atoms, 4 k-points) to 2.3 min (200 atoms, 4 k-points) on 16 vCPUs (AMD EPYC), summing to 55 min.", "PBEsol+U single point, 2 runs (40 atoms, spin-polarised): 17 s (16 k-points) and 42 s (96 k-points) on 16 vCPUs (AMD EPYC).", "PBEsol+U relaxation (40 atoms, 16 k-points, spin-polarised, 5 steps): 27 s on 16 vCPUs (AMD EPYC).", "PBEsol+U single point with band energies, 2 runs (40 atoms, 96 k-points, spin-polarised): 46 s (bands at 17 k-points) and 1.9 min (bands at 92 k-points) on 16 vCPUs (AMD EPYC).", "PBEsol+U DFPT permittivity and Born charges with their ground state (40 atoms, 16 k-points, further k-points of its own for the field's response, spin-polarised): 1.7 min on 16 vCPUs (AMD EPYC).", "phono3py and FourPhonon, phonon Boltzmann transport with three-phonon scattering and randomly sampled four-phonon processes, after a fit of force constants to given forces (20 atoms, 405 three-phonon q-points): 6.4 min on 16 vCPUs (AMD EPYC).", "Together these used 18 vCPU-hours."]}}